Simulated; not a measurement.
{"formula": "KNdP4O12", "space_group": "P2_1", "property": "electronic permittivity and Born charges", "method": {"name": "HSE06 perturbation theory, with the ions held, on the structure from r²SCAN", "program": "our DFT code", "known_error": "In our tests of HSE06 on 19 crystals without moments, the electronic permittivity was typically 2% from the measured one, and at worst 35% too low, but no tested crystal had 4f in the core."}, "notes": ["The indices and the reflectance, at normal incidence, hold well below the gap and above the vibrations, and the polarisability is by Clausius and Mossotti's relation. A single permittivity is a mean over directions, and the single index and the reflectance follow from the mean electronic permittivity. The principal indices are listed lowest first, and the birefringence is their spread.", "Tensors have x along a and y in the plane of a and b, and a Born tensor is that of the atom at its site's listed position, with a row for each direction of the field. An element's sites are numbered in the structure's order.", "The structure's stability wasn't tested in HSE06.", "The remaining notes are on the crystal's structure and ground state.", "Nd is calculated as trivalent, with its 4f electrons held in the core, so their moment and levels are left out. Its PAW file is pslibrary's, regenerated with an added f projector that was set by agreement with VASP.", "The gap in r²SCAN is usually too narrow, but the 4f levels that are left out, above all Pr's and Tb's, can really lie inside a wide gap, and make the real one narrower still."], "structure": {"cell": {"a": 7.301, "b": 8.473, "c": 8.022, "beta": 91.95}, "sites": [["K", "2a", 0.2305, 0.0117, 0.2798], ["Nd", "2a", 0.2649, 0.6967, 0.7572], ["P", "2a", 0.0659, 0.0732, 0.901], ["P", "2a", 0.121, 0.4435, 0.3973], ["P", "2a", 0.3979, 0.2755, 0.8963], ["P", "2a", 0.501, 0.5486, 0.3803], ["O", "2a", 0.0365, 0.2896, 0.3501], ["O", "2a", 0.0424, 0.5793, 0.2753], ["O", "2a", 0.0648, 0.604, 0.9641], ["O", "2a", 0.1099, 0.501, 0.5716], ["O", "2a", 0.1841, 0.9316, 0.9258], ["O", "2a", 0.1871, 0.228, 0.874], ["O", "2a", 0.331, 0.9488, 0.6127], ["O", "2a", 0.3298, 0.4353, 0.3448], ["O", "2a", 0.4162, 0.4356, 0.823], ["O", "2a", 0.4622, 0.2458, 0.0718], ["O", "2a", 0.4696, 0.6499, 0.5285], ["O", "2a", 0.4914, 0.652, 0.2144]], "relaxed_in": "r²SCAN", "starting_structure": "a measured one from the Crystallography Open Database"}, "values": {"electronic_permittivity": 2.5, "refractive_index": 1.58, "principal_refractive_indices": [1.572, 1.581, 1.589], "birefringence": 0.016, "reflectance_below_the_gap": 0.051, "electronic_polarisability_Å3_per_formula_unit": 19.7, "electronic_permittivity_tensor": [[2.51, 0, -0.01], [0, 2.47, 0], [-0.01, 0, 2.52]], "born_charges_e": [{"site": "K", "mean": 1.22, "tensor": [[1.26, -0.03, 0.02], [-0.1, 1.1, 0.03], [-0.03, 0, 1.29]]}, {"site": "Nd", "mean": 4.2, "tensor": [[4.09, 0.09, -0.31], [-0.4, 4.35, 0.03], [0.03, 0.2, 4.15]]}, {"site": "P1", "mean": 3.63, "tensor": [[3.84, 0.4, -0.1], [-0.04, 3.33, 0.33], [-0.23, 0.15, 3.7]]}, {"site": "P2", "mean": 3.6, "tensor": [[3.94, 0, 0.34], [0.37, 3.16, 0.24], [0.36, -0.17, 3.71]]}, {"site": "P3", "mean": 3.74, "tensor": [[3.59, -0.15, 0.37], [0.38, 3.89, 0.09], [-0.28, 0.24, 3.72]]}, {"site": "P4", "mean": 3.62, "tensor": [[3.75, 0.36, -0.41], [-0.32, 3.37, -0.29], [-0.23, 0.02, 3.75]]}, {"site": "O1", "mean": -1.59, "tensor": [[-1.71, -0.53, -0.35], [-0.59, -1.87, -0.37], [-0.31, -0.21, -1.18]]}, {"site": "O2", "mean": -1.73, "tensor": [[-1.5, 0.36, -1.0], [0.21, -1.29, 0.59], [-0.81, 0.62, -2.41]]}, {"site": "O3", "mean": -1.72, "tensor": [[-1.92, -0.28, 0.86], [-0.35, -1.16, 0.43], [0.96, 0.39, -2.09]]}, {"site": "O4", "mean": -1.59, "tensor": [[-1.24, -0.16, -0.09], [-0.15, -1.33, -0.57], [-0.12, -0.66, -2.2]]}, {"site": "O5", "mean": -1.55, "tensor": [[-1.39, 0.41, 0.09], [0.57, -1.99, -0.2], [0.08, -0.21, -1.26]]}, {"site": "O6", "mean": -1.76, "tensor": [[-2.58, -1.11, 0], [-0.98, -1.79, 0.05], [0.07, 0.02, -0.92]]}, {"site": "O7", "mean": -1.59, "tensor": [[-1.74, -0.62, 0.19], [-0.63, -1.79, 0.18], [0.11, 0.21, -1.25]]}, {"site": "O8", "mean": -1.74, "tensor": [[-3.06, -0.64, 0.14], [-0.54, -1.16, -0.13], [0.08, -0.1, -1.01]]}, {"site": "O9", "mean": -1.62, "tensor": [[-1.15, 0.17, -0.07], [0.07, -2.44, 0.55], [0, 0.37, -1.26]]}, {"site": "O10", "mean": -1.66, "tensor": [[-1.58, 0.17, -0.76], [0.01, -1.15, 0.11], [-0.7, 0.26, -2.26]]}, {"site": "O11", "mean": -1.63, "tensor": [[-1.38, 0.13, 0.45], [0.27, -1.35, -0.48], [0.52, -0.61, -2.17]]}, {"site": "O12", "mean": -1.81, "tensor": [[-1.22, -0.57, 0.63], [-0.31, -1.9, 1.15], [0.5, 1.17, -2.31]]}]}, "measured": ["Measured: refractive index 1.6 (monoclinic)."], "ground_state": {"method": "r²SCAN", "program": "our DFT code", "energy_above_hull_meV_per_atom": 0, "magnetic_order_without_4f_moments": "none"}, "run_times": {"this_property": ["Our DFT code, HSE06 single point (36 atoms, 8 k-points): 2.0 min on 16 vCPUs (Intel Xeon).", "Our DFT code, HSE06 DFPT permittivity and Born charges with their ground state (36 atoms, 8 k-points): 13 min on 16 vCPUs (Intel Xeon).", "Together these used 4.1 vCPU-hours."]}}